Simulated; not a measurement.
{"formula": "Rb2MnI2Cl4", "space_group": "I4/mmm", "property": "orbital make-up of the electronic states", "method": {"name": "r²SCAN+U+rVV10 (U = 1.7 eV on Mn), with Löwdin's projections of the states", "program": "our DFT code", "known_error": "In our tests on eleven compounds of Cr to Ni, VASP's U, which acts on other orbitals than our DFT code's, gave the d states 1 to 9 points more of the valence edge, in one made the lowest empty state another band's, and moved the d states' centre up by up to 0.4 eV and the anion's p down by up to 0.6 in the five where those were compared, while another choice of orbitals often changes a share by 10 to 60% of itself."}, "notes": ["Our DFT code projects the states on free atoms' orbitals, made orthogonal by Löwdin's method, and our own script averages over energy, so counts and shares are approximate.", "A shell's centre is the mean energy of the middle 80% of its filled states, over all its element's atoms, and its marks are the means around their 10% and 90% points. Its count includes its share of the bonds, so a formally empty shell has one too.", "Energies are from the valence-band top, and states are counted down to −12 eV, or −17 for Rb 4p, I 5p and Cl 3p. A shell may have gaps between its marks, so its centre is a mean and needn't be a level. Weight in a distant band can pull a mark far out, and the centre too.", "The U lowers the filled states of the shell that it acts on and raises the empty ones, so these figures depend on its size.", "The shares of the highest filled and the lowest empty state are means over any states that are degenerate with them. Those within 0.3 eV can differ, since a flatter band nearby can outweigh that state.", "The rest of the states lies in shells that aren't named, such as most elements' outer s, or in no orbital, as between the atoms. Most metals' empty p shells aren't projected on, so their neighbours' counts and shares take in part of that weight.", "These states are calculated without spin–orbit coupling, which would split I 5p and Rb 4p.", "The remaining notes are on the crystal's structure and ground state.", "In our tests on five chlorides and bromides, the gap in r²SCAN with a U was up to 1.5 eV too narrow.", "With spin–orbit coupling a gap in r²SCAN+U+rVV10 is usually too narrow, so it needn't be nearer the real one than the gap without.", "r²SCAN+U+rVV10 can choose the wrong magnetic order, or give one to a crystal that really has none."], "caution": "The crystal's structure or ground state is in some doubt; see the notes after the results.", "values": {"filled_shells": {"Rb 4p": {"electrons_per_atom": 6.0, "centre_eV": -10.11, "lower_mark_eV": -10.2, "upper_mark_eV": -10.1}, "Mn 3d": {"electrons_per_atom": 5.1, "centre_eV": -4.3, "lower_mark_eV": -5.3, "upper_mark_eV": -2.0}, "I 5p": {"electrons_per_atom": 5.3, "centre_eV": -1.38, "lower_mark_eV": -3.8, "upper_mark_eV": -0.4}, "Cl 3p": {"electrons_per_atom": 5.5, "centre_eV": -2.81, "lower_mark_eV": -4.5, "upper_mark_eV": -1.5}}, "shares_within_0.3_eV_of_the_valence_band_top_percent": {"I 5p": 77, "Cl 3p": 21, "Mn 3d": 1, "the rest": 2}, "shares_within_0.3_eV_of_the_conduction_band_bottom_percent": {"I 5p": 78, "Cl 3p": 14, "Mn 3d": 4, "the rest": 5}, "shares_of_the_highest_filled_state_percent": {"I 5p": 77, "Cl 3p": 20, "the rest": 3}, "shares_of_the_lowest_empty_state_percent": {"I 5p": 86, "Cl 3p": 8, "the rest": 6}, "other_spins_edge_below_the_valence_band_top_eV": 0.11, "other_spins_edge_above_the_conduction_band_bottom_eV": 2.35, "top_and_bottom_have_opposite_spins": true}, "structure": {"cell": {"a": 7.813, "c": 9.06}, "sites": [["Rb", "4d", 0, 0.5, 0.25], ["Mn", "2a", 0, 0, 0], ["I", "4e", 0, 0, 0.3234], ["Cl", "8h", 0.2064, 0.2064, 0]], "relaxed_in": "r²SCAN+U+rVV10 (U = 1.7 eV on Mn)", "starting_structure": "a calculated one from the Alexandria database"}, "ground_state": {"method": "r²SCAN+U+rVV10", "program": "our DFT code", "energy_above_hull_meV_per_atom": 132, "magnetic_order": "ferromagnetic"}, "notes_on_the_results": {"notes": ["The highest energy at which Rb 4p holds most of the states is −10.00 eV, and the next band begins 4.60 eV above that.", "The remaining notes are on the crystal's structure and ground state.", "The crystal's relaxation moved far from the starting structure.", "The electrons with a U may settle in several states, and this is the lowest that a search found in this cell."]}, "run_times": {"this_property": ["Our DFT code, r²SCAN+U+rVV10 single point with density of states (9 atoms, 6×6×6 k-mesh, 10×10×10 k-mesh for the density of states, spin-polarised): 47 s on 16 vCPUs (Intel Xeon)."]}}